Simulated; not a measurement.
{"formula": "Ba4RhAuCl2", "space_group": "P2/m", "property": "band gap", "method": {"name": "HSE06, without phonons or spin–orbit coupling", "program": "dft", "known_error": "In our tests HSE06 left no gap in two magnets that are measured to have one of about 1 eV or more."}, "notes": ["The calculation keeps the crystal's symmetry, so it could miss a gap that needs orbitals or charges to order, or atoms to pair."], "caution": "Some of these results are doubtful; see the notes after them.", "structure": {"cell": {"a": 7.716, "b": 4.459, "c": 8.313, "beta": 107.85}, "sites": [["Ba", "2m", 0.2401, 0, 0.7701], ["Ba", "2n", 0.2303, 0.5, 0.2263], ["Rh", "1a", 0, 0, 0], ["Au", "1e", 0.5, 0.5, 0], ["Cl", "1f", 0, 0.5, 0.5], ["Cl", "1g", 0.5, 0, 0.5]], "relaxed_in": "r²SCAN+rVV10", "starting_structure": "a calculated one from the Alexandria database"}, "values": {"band_gap_eV": 0.0}, "ground_state": {"method": "r²SCAN+rVV10", "program": "dft", "energy_above_hull_meV_per_atom": 42, "band_gap_eV": 0.0, "band_gap_with_spin_orbit_eV": 0.0, "magnetic_order": "ferromagnetic", "kind_of_order_is_decided_in_this_method": false}, "notes_on_the_results": {"notes": ["Neither spin has a gap at the Fermi level in HSE06.", "HSE06's run for the gap ends with other moments than the ground state's: the net moment per formula unit goes from 0.25 to 0.95 μB.", "The remaining notes are on the crystal's structure and ground state.", "The magnetic order is undecided, since no order with opposed spins was tried. DFT often gives a metal weak moments that the real one lacks, so this one's may not be real."]}, "run_times": {"this_property": ["HSE06 single point with band energies (8 atoms, 54 k-points, bands at 14 k-points, spin-polarised): 65 s on 16 vCPUs (Intel Xeon).", "PBEsol+U single point (8 atoms, 12 k-points, spin-polarised): 9 s on 4 vCPUs (Intel Xeon).", "HSE06 single point (8 atoms, 54 k-points, spin-polarised): 78 s on 16 vCPUs (Intel Xeon).", "Together these used 39 vCPU-minutes."]}}